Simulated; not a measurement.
{"formula": "Hg3CdSe4", "space_group": "Pmn2_1", "property": "surface energy and work function", "of": {"face": "(1 1 0)", "termination": "HgSe, with HgSe at 0.47 Å, HgSe at 1.41 Å and CdSe at 1.89 Å beneath it as cut"}, "method": {"name": "r²SCAN+rVV10 on a slab", "program": "dft", "known_error": "In our r²SCAN tests, work functions were 0.2 eV too low on average and up to 0.7 (37 faces of 16 crystals), and five elements' mean surface energies within 21% of measurement; compounds' are untested."}, "notes": ["The surface stress is rough: in our test on one face of a metal, it went from 0.8 to 1.9 N/m with the mesh and the thickness.", "The cut breaks 7.4 Hg–Se (2.66 Å) bonds per nm², for the two new faces together.", "The slab is bare and stoichiometric. A learned potential (PET-OMat) chose its cut and starting positions, from which r²SCAN+rVV10 relaxed it. A reconstruction may have been missed, and no other thickness was tried.", "The values leave out spin–orbit coupling."], "caution": "Some of these results are doubtful; see the notes after them.", "structure": {"cell": {"a": 8.668, "b": 7.508, "c": 7.099}, "sites": [["Hg", "2a", 0, 0.1659, 0], ["Hg", "4b", 0.2498, 0.333, 0.4986], ["Cd", "2a", 0, 0.8332, 0.5004], ["Se", "2a", 0, 0.1648, 0.6243], ["Se", "2a", 0, 0.8325, 0.1273], ["Se", "4b", 0.249, 0.6671, 0.6234]], "relaxed_in": "r²SCAN+rVV10", "starting_structure": "a calculated one from the Alexandria database", "slab": {"atoms": 32, "thickness_A": 11.4, "surface_cell": {"a": 7.1, "b": 11.47, "gamma": 90.0}}}, "values": {"surface_energy_J_per_m2": 0.27, "work_function_eV": null, "tensile_surface_stress_averaged_over_directions_N_per_m": 0.3, "outer_atoms_move_out_from_slab_middle_A": {"Se": 0.11, "Hg": -0.55}}, "ground_state": {"method": "r²SCAN+rVV10", "program": "dft", "energy_above_hull_meV_per_atom": 25, "magnetic_order": "none"}, "notes_on_the_results": {"notes": ["The crystal has next to no gap, but the slab has one of 0.98 eV, and its Fermi level is taken at the middle of that. So its levels are unreliable, and aren't given as values.", "The atoms of so soft a crystal can stay where the learned potential left them, with forces under the limit, so the outer atoms' moves are unsure.", "Another cut of this face gives 0.32 J/m².", "The remaining notes are on the crystal's structure and ground state.", "The ground state's bands, in r²SCAN+rVV10, touch or overlap only slightly, and that functional can close a real gap."]}, "run_times": {"this_property": ["The learned potential PET-OMat, first guess at the structure, which DFT may not use (16 atoms): 16 s on 4 vCPUs (AMD EPYC).", "The learned potential PET-OMat, screening and relaxations of candidate slabs, 3 runs (at most 112 atoms): from 46 s (1 face) to 4.7 min (13 faces) on 16 vCPUs (AMD EPYC), summing to 6.6 min.", "r²SCAN+rVV10 relaxation in a fixed cell, 2 runs (32 atoms, 24 k-points, cell with vacuum): 8 s (6 steps) and 8 s (7 steps) on one H100 GPU.", "r²SCAN+rVV10 relaxation in a fixed cell, 2 runs (32 atoms, 30 k-points, cell with vacuum): 91 s (5 steps) and 3.1 min (7 steps) on 16 vCPUs (AMD EPYC).", "r²SCAN+rVV10 single point, 6 runs: from 2.4 min (16 atoms, 504 k-points) to 5.5 min (16 atoms, 480 k-points) on 4 vCPUs, summing to 21 min.", "r²SCAN+rVV10 single point (32 atoms, 64 k-points, cell with vacuum): 2.0 min on 16 vCPUs (AMD EPYC).", "r²SCAN+rVV10 single point with band energies (32 atoms, 40 k-points, bands at 14 k-points, cell with vacuum): 98 s on 16 vCPUs (AMD EPYC).", "r²SCAN+rVV10 single point with band energies, 4 runs (32 atoms, cell with vacuum): from 84 s (56 k-points, bands at 16 k-points) to 2.7 min (64 k-points, bands at 20 k-points) on 16 vCPUs (AMD EPYC), summing to 8.1 min.", "r²SCAN+rVV10 relaxation in a fixed cell (32 atoms, 30 k-points, cell with vacuum, 5 steps): 78 s on 16 vCPUs (AMD EPYC).", "r²SCAN+rVV10 single point (32 atoms, 56 k-points, cell with vacuum): 63 s on 16 vCPUs (AMD EPYC).", "Together these used 8.2 vCPU-hours and 16 s of an H100.", "These runs were for 5 cuts of its faces together."]}}